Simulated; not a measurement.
{"formula": "Y3BiO3", "space_group": "C2/m", "property": "point defect", "of": {"defect": "O on Bi's site"}, "method": {"name": "DD-RSH-CAM supercell at one k-point, with the atoms held where r²SCAN left them after a search in PBEsol, and corrected for its size", "program": "VASP 6.6.1, with our DFT code for the band gap and the permittivities, and pydefect 0.10.1 for the correction"}, "notes": ["Charges from +1 to −1 were calculated, in a supercell of 70 atoms whose images lie 11.7 Å apart. There, at one mean-value k-point, away from Γ, VASP relaxed ten defect structures with PBEsol, and then, with r²SCAN, the best at each charge that the defect held. A relaxation stops, often at its first step in the second functional, once it is predicted to gain under 4 meV more in the first or 8 meV in the second, and that gain is counted. One that runs out of steps may have up to 50 meV left. The size correction (after Kumagai and Oba) uses a static permittivity of 21 to 29 by axis.", "VASP then ran DD-RSH-CAM on three of the defect's structures and on the perfect cell, with the atoms held. Those are the states that were stable in r²SCAN or might become so, and the hybrid hasn't tested any other charge. The valence-band top is the perfect cell's highest level, moved by r²SCAN's step from its k-point to the true top, and the gap of 0.8 eV is DD-RSH-CAM's by our DFT code. These values leave out spin–orbit coupling, which hardly changes the ground state's gap. DD-RSH-CAM's share of exact exchange falls from 100% at short range to 11% at long range, which is the inverse of the crystal's electronic permittivity, and is half way between at 0.4 Å.", "In our tests on nine oxides of Zn, Cd or main-group metals, DD-RSH-CAM's gap was always wider than the measured one, by 0.7 eV on average. So this gap may be too wide, and levels may lie nearer one edge or both than is given."], "caution": "Some of these results are doubtful; see the notes after them.", "values": {"host_band_gap_eV": 0.78, "stable_charges": [1, 0, -1], "transition_levels": [{"charges": "+1/0", "above_valence_band_eV": 0.29, "below_conduction_band_eV": 0.49}, {"charges": "0/-1", "above_valence_band_eV": 0.56, "below_conduction_band_eV": 0.22}]}, "structure": {"cell": {"a": 13.114, "b": 3.897, "c": 11.737, "beta": 118.43}, "sites": [["Y", "4i", 0.1221, 0, 0.4403], ["Y", "4i", 0.1291, 0, 0.9038], ["Y", "4i", 0.3459, 0, 0.795], ["Bi", "4i", 0.3815, 0, 0.3197], ["O", "4i", 0.0623, 0, 0.1911], ["O", "4i", 0.3108, 0, 0.5922], ["O", "4i", 0.3374, 0, 0.9857]], "relaxed_in": "r²SCAN", "starting_structure": "a guess, made by putting other elements into another crystal's structure, and relaxing or resizing it with learned potentials"}, "ground_state": {"method": "r²SCAN", "program": "our DFT code", "energy_above_hull_meV_per_atom": 36, "magnetic_order": "none"}, "notes_on_the_results": {"notes": ["As the Fermi level rises through the gap, the defect's charge goes from +1 to 0, then −1. (+1/0) lies 0.29 eV above the valence-band top and 0.49 eV below the conduction-band bottom. (0/−1) lies 0.56 eV above the valence-band top and 0.22 eV below the conduction-band bottom.", "Counting from the valence-band top, the study from r²SCAN's energies, in HSE06's gap of 0.7 eV, has (+1/0) at 0.15 eV; (0/−1) at 0.41 eV. That puts (+1/0) 0.57 eV and (0/−1) 0.30 eV below HSE06's conduction-band bottom.", "At a charge of +1, it has 5 Y at 2.34 to 2.73 Å and 6 O at 2.67 to 3.80 Å, where Bi had 8 Y at 3.22 to 3.44 Å, 10 O at 3.66 to 3.89 Å and 3 Bi at 3.89 Å (of which 4 Y are now 4.71 to 4.88 Å away, 3 Bi are now 4.18 to 5.48 Å away and 4 O are now 4.25 to 4.98 Å away), and lies 1.8 Å off the site. At a charge of 0, with one unpaired electron and 60% of the atoms' spin on five Y, it has 5 Y at 2.31 to 2.73 Å and 6 O at 2.63 to 3.79 Å, where Bi had 8 Y at 3.22 to 3.44 Å, 10 O at 3.66 to 3.89 Å and 3 Bi at 3.89 Å (of which 4 Y are now 4.74 to 4.93 Å away, 3 Bi are now 4.24 to 5.63 Å away and 4 O are now 4.44 to 5.19 Å away), and lies 1.9 Å off the site. At a charge of −1, it has 5 Y at 2.30 to 2.70 Å and 6 O at 2.61 to 3.80 Å, where Bi had 8 Y at 3.22 to 3.44 Å, 10 O at 3.66 to 3.89 Å and 3 Bi at 3.89 Å (of which 4 Y are now 4.75 to 4.95 Å away, 3 Bi are now 4.26 to 5.72 Å away and 4 O are now 4.51 to 5.28 Å away), and lies 2.0 Å off the site.", "Not every starting structure settled in the search for a distortion that traps an electron at a charge of +1, so a lower state at a charge of 0 may have been missed.", "At a charge of −1 it has moved so far that it is really an interstitial beside a vacancy. Only the nearest neighbours are listed, so longer bonds may be left out.", "The remaining notes are on the crystal's structure and ground state.", "In r²SCAN, a gap as narrow as this crystal's is often half the real one, or less."], "on_the_method": {"known_error": "This sort of defect wasn't checked systematically, but donors' levels deeper than 0.1 eV were 0.4 eV from measured ones on average, and anion vacancies' 0.2 eV."}}, "run_times": {"this_property": ["Our DFT code, r²SCAN DFPT permittivity and Born charges with their ground state (14 atoms, 108 k-points, 192-point k-mesh for the density and further k-points of its own for the field's response): 2.8 min on 16 vCPUs (AMD EPYC).", "Our DFT code, RPA@r²SCAN dielectric matrix at one q-point with its ground state (14 atoms, 3 k-points, 1,100 empty bands, 150 eV screening cutoff): 25 s on 16 vCPUs (AMD EPYC).", "Our DFT code, DD-RSH-CAM single point (14 atoms, 81 k-points): 4.5 min on 16 vCPUs (AMD EPYC).", "Our DFT code, DD-RSH-CAM's screened stand-in single point with band energies, 2 runs (14 atoms, 81 k-points): 3.8 min (bands at 1 k-point) and 4.0 min (bands at 3 k-points) on 16 vCPUs (AMD EPYC).", "Our DFT code, r²SCAN single point (14 atoms, 36 k-points): 9 s on 4 vCPUs (AMD EPYC).", "Our DFT code, HSE06 single point with band energies, 2 runs (14 atoms, 81 k-points): 3.1 min (bands at 3 k-points) and 4.1 min (bands at 1 k-point) on 16 vCPUs (AMD EPYC).", "Our DFT code, r²SCAN single point with band energies (14 atoms, 100 k-points, bands at 4 k-points): 19 s on 4 vCPUs (AMD EPYC).", "Our DFT code, r²SCAN DFPT Γ-point phonons, permittivity and Born charges with their ground state (14 atoms, 108 k-points, 192-point k-mesh for the density and further k-points of its own for the field's response): 4.4 min on 16 vCPUs (AMD EPYC).", "pydefect, finite-size charge corrections, 12 runs: 2 to 3 s each on 4 vCPUs, summing to 25 s.", "Its runs, timed or not, include those on the perfect crystal, and the semilocal search for the defect's structures."]}}